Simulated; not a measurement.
{"property": "capture of carriers at a defect's level", "host": "diamond", "formula": "C", "space_group": "Fd-3m", "defect": "Mg on a site of C next to O on a site of C", "symbol": "Mg_C–O_C", "level": "(0/-1)", "series": ["Capture at the levels of Mg_C–O_C in diamond", "Capture at the (0/-1) level of Mg_C in diamond, alone and with a neighbouring defect", "Capture at the (0/-1) level of O_C in diamond, alone and with a neighbouring defect"], "method": "Every value is calculated by DFT, and not measured, in our plane-wave PAW DFT code. Each is under its method's name: the screened hybrid HSE06; DD-r²SCAN, which is r²SCAN with a share of 1/ε∞ = 0.173 of unscreened exact exchange; the middle-range hybrid HISS; or plain r²SCAN, whose gap is too narrow. The cell has 216 sites, on r²SCAN's lattice, with a shifted 2×2×2 k-mesh and smooth cutoffs centred on 510 eV (HSE06 and HISS) and 540 eV (DD-r²SCAN and r²SCAN). Each charge's start came from a search of many sites, shapes and spins in r²SCAN and HSE06, on an earlier build. HSE06 relaxed those starts. To find two states that a downhill path joins, one charge's structure is then given the other charge and relaxed. Each method relaxed both states at those spins, and followed each along the line through the minima, with closed shells kept unpolarised. Lower electronic states were searched for at both minima's structures, and not at the other points. The points take a looser SCF tolerance than the default, which moved a test's energy by under 0.2 meV. Where the carrier leaves its orbital on the defect, the difference of the two curves is extended as a straight line. Levels have Kumagai and Oba's correction (Phys. Rev. B 89, 195205), and count from that method's own band edges. Cross-sections follow Alkauskas, Yan and Van de Walle (Phys. Rev. B 90, 075202), on each method's anharmonic curves. All take HSE06's electron–phonon coupling with the bands within 26 meV of the edge, uncorrected for the cell's charge, and a point charge's Sommerfeld factor at HSE06's harmonic mean mass. That analysis is by our own code. There is no spin–orbit coupling, dispersion term, vibrational entropy or narrowing of the gap by vibrations.", "lab_check": {"result": "This kind missed most of the marks that were set before it was compared with measurements. Only its levels passed. The figures are HSE06's, mostly for Si, Ge and GaN, and no gate oxide or silicon nitride was checked.", "levels": "Passed in HSE06 and DD-r²SCAN, and missed in the other two. 55 of 57 were found, and missed by 0.13 eV on average (10% of the gap), and by up to 0.67. DD-r²SCAN's missed by 0.13, HISS's by 0.18 and r²SCAN's by 0.28. Differences within a host missed by 0.14 eV, which is 90% of their mean size, though those over 0.2 eV had the right sign in 93% of pairs. The only three in oxides (Ga₂O₃ and ZnO) were all about 0.4 eV too shallow (34 to 71% of their depth). HSE06's gaps of GaN and AlN are 8% too narrow, and the other hybrids' 5 to 16% too wide. Oxides' gaps may be further off.", "relaxation_energies": "Missed. 20 were too large by 0.17 eV on average (53% of the measured mean), as an offset and not a factor, and the other hybrids' were larger still. In GaN about 0.07 eV of that comes from how the measured ones are defined. Changes within a host were good to 28%, and those over 0.1 eV had the right sign in 96% of pairs. Ten phonon energies were 37% too low, largely as they leave out the ions beyond the cell.", "light": "Missed. All 16 energies were too low, by 0.45 eV on average (17%; DD-r²SCAN's missed by 12% and HISS's by 11%) and by up to 1.3 in ZnO, though changes over 0.2 eV within a host all had the right sign. Ten widths in GaN were within 11% on average, but their order was unreliable.", "cross_sections": "Missed badly. 30 of 44 got a value. The 16 that release under three times their relaxation energy were off by a median factor of 10, and by up to 10⁵. The other 14 were off by a median factor of about 6,000, and by up to 10¹⁰ or more, nearly all too low, as were all 7 at attractive centres.", "barriers": "Missed. The cross-sections' own had a value for only 11, which missed by 0.02 eV on average, or as much as their size. Of the 16 classical barriers on the curves, 8 were under 0.1 eV, and the rest were 0.12 to 2.3 eV. So a high barrier or a small cross-section here doesn't show that the real capture is slow."}, "known_error": "A random sample, of 69 levels of 25 defects, was repeated in HSE06 in a cell about twice as large, at one k-point. In gaps over 2 eV the levels moved by 0.3% of the gap on average, the relaxation energies by 1.5% of their mean and the barriers by 5% of theirs. In narrower gaps those were 1.3%, 7% and 27%, the last mostly in a few cases. Cross-sections typically moved under twofold, but at worst by over 10⁵ (in Ge). By the later, fuller set of those repeats, about one in nine distances between the minima, and one in seven Huang–Rhys factors, moved by 10% or more. Searching 26 crossings in all coordinates changed their barriers by about 20% of their mean, and lowered 5 by over 0.1 eV. In a small cell, VASP's HSE06 repeated 172 sums of the two relaxation energies to 0.3% of their mean in the wider gaps, and to 0.5% in the narrower. In one more it ended in another electronic state, and was 55% higher. A barrier that rests on an extended curve is rough. Searching 61 defects again, with three times the random moves, found a lower state at 7 of their 183 stable charges (4%).", "definitions": "Q is the mass-weighted distance along the straight line from the higher charge's minimum (x = 0) to the lower's (x = 1). A charge's relaxation energy is its energy at the other's structure above its own minimum. Its phonon energy is from the cell's curvature along Q about that minimum, and its Huang–Rhys factor counts the phonons in its relaxation. A barrier on the curves is the least classical energy at which the two states meet, with the carrier at its band's edge. Tunnelling or a crossing off the line can make a real activation energy far lower, and a repulsive centre's field adds to it. Marcus's is (released − λ)²/4λ, for the mean relaxation energy λ, where the two are within twofold. A capture is inverted if it releases more than the final charge's relaxation energy. Light's energies are vertical ones, between the level and that band's edge. They're given where they lie in the gap and both charges keep the carrier on the defect, and don't show that it glows. A width is at half height, for a Gaussian. It takes one vibration along the line for all those in the cell, and so is narrower than they would give wherever soft and stiff ones both take part. A cross-section is for direct capture by many phonons alone, into one final structure, and is the coefficient over √(3kT/m), with the density-of-states mass. It leaves out capture through excited or hydrogen-like states, other vibrations, Auger capture and light, so a real one can be far larger. The carrier is taken to be in its band, though many oxides trap holes by themselves. A host's atom between the sites, with an empty site beside it, has sometimes just swung aside by about 1 Å, with its bonds whole. A small v is a vacancy.", "notes_with_values_in_HSE06_unless_they_name_another_method": ["Some of these results are doubtful; see the notes after them."], "band_gap_eV": {"HSE06": 5.3, "DD-r²SCAN": 5.59, "HISS": 6.02, "r²SCAN": 4.36}, "level_above_valence_band_eV": {"HSE06": 2.17, "DD-r²SCAN": 2.29, "HISS": 2.43, "r²SCAN": 1.78}, "distance_between_the_minima_u½Å": {"HSE06": 0.81, "DD-r²SCAN": 0.85, "HISS": 0.77, "r²SCAN": 0.8}, "longest_move_of_an_atom_Å": {"HSE06": 0.14, "DD-r²SCAN": 0.15, "HISS": 0.13, "r²SCAN": 0.14}, "states": [{"charge": 0, "net_spin_μB": 2, "structure_in_HSE06": "One Mg lies 0.32 Å from a 4-fold site of C, with 1 O at 1.72 Å and 10 C at 1.83 to 2.59 Å. One O lies 0.48 Å from a 4-fold site of C, with 2 C at 1.42 Å and 1 Mg at 1.72 Å. Those two atoms are 1.72 Å apart.", "relaxation_energy_eV": {"HSE06": 0.17, "DD-r²SCAN": 0.18, "HISS": 0.21, "r²SCAN": 0.09}, "phonon_energy_meV": {"HSE06": 44, "DD-r²SCAN": 44, "HISS": 52, "r²SCAN": 41}, "Huang_Rhys_factor": {"HSE06": 3.8, "DD-r²SCAN": 4.2, "HISS": 4.1, "r²SCAN": 2.2}}, {"charge": -1, "net_spin_μB": 1, "structure_in_HSE06": "One Mg lies on a 4-fold site of C, with 1 O at 1.75 Å and 10 C at 1.84 to 2.56 Å. One O lies 0.45 Å from a 4-fold site of C, with 2 C at 1.42 Å and 1 Mg at 1.75 Å. Those two atoms are 1.75 Å apart.", "relaxation_energy_eV": {"HSE06": 0.22, "DD-r²SCAN": 0.25, "HISS": 0.28, "r²SCAN": 0.19}, "phonon_energy_meV": {"HSE06": 56, "DD-r²SCAN": 57, "HISS": 66, "r²SCAN": 52}, "Huang_Rhys_factor": {"HSE06": 3.9, "DD-r²SCAN": 4.3, "HISS": 4.2, "r²SCAN": 3.6}}], "electron_capture": {"reaction": "Mg_C–O_C(0) + e⁻ → Mg_C–O_C(-1)", "centre": "neutral", "energy_released_eV": {"HSE06": 3.13, "DD-r²SCAN": 3.29, "HISS": 3.59, "r²SCAN": 2.58}, "barrier_rests_on_an_extended_curve_in": "HSE06, DD-r²SCAN, HISS and r²SCAN", "barrier_on_the_curves_eV": {"HSE06": "over 2.5", "DD-r²SCAN": "over 2.5", "HISS": "over 2.5", "r²SCAN": "over 2.5"}, "Marcus's_barrier_eV": {"HSE06": "over 2.5", "DD-r²SCAN": "over 2.5", "HISS": "over 2.5"}, "emitted_light_eV": {"HSE06": 2.91, "DD-r²SCAN": 3.05, "HISS": 3.31, "r²SCAN": 2.4}, "its_width_at_0_K_eV": {"HSE06": 0.26, "DD-r²SCAN": 0.28, "HISS": 0.32, "r²SCAN": 0.24}, "absorbed_light_that_frees_the_carrier_eV": {"HSE06": 3.3, "DD-r²SCAN": 3.48, "HISS": 3.8, "r²SCAN": 2.67}, "doubts_on_the_cross_section": "In HSE06 the capture releases over three times its relaxation energy, where one vibration gives far too little, and other routes usually take over. The coupling is that of one of several orbitals of nearly the same energy, so the carrier's own may differ.", "direct_multiphonon_cross_section_at_300_K_cm²": {"HSE06": "under 1e-24", "DD-r²SCAN": "under 1e-24", "HISS": "under 1e-24", "r²SCAN": "under 1e-24"}, "in_HSE06": {"coupling_eV_per_u½Å": 0.012, "coupling_taken_at": "Mg_C–O_C(-1)", "Sommerfeld_factor_at_300_K": 1.0}}, "hole_capture": {"reaction": "Mg_C–O_C(-1) + h⁺ → Mg_C–O_C(0)", "centre": "attractive", "energy_released_eV": {"HSE06": 2.17, "DD-r²SCAN": 2.29, "HISS": 2.43, "r²SCAN": 1.78}, "barrier_rests_on_an_extended_curve_in": "HSE06, DD-r²SCAN, HISS and r²SCAN", "barrier_on_the_curves_eV": {"HSE06": "over 2.5", "DD-r²SCAN": "over 2.5", "HISS": "over 2.5", "r²SCAN": "over 2.5"}, "Marcus's_barrier_eV": {"HSE06": "over 2.5", "DD-r²SCAN": "over 2.5", "HISS": "over 2.5"}, "emitted_light_eV": {"HSE06": 2.0, "DD-r²SCAN": 2.11, "HISS": 2.22, "r²SCAN": 1.69}, "its_width_at_0_K_eV": {"HSE06": 0.2, "DD-r²SCAN": 0.21, "HISS": 0.24}, "absorbed_light_that_frees_the_carrier_eV": {"HSE06": 2.39, "DD-r²SCAN": 2.54, "HISS": 2.71, "r²SCAN": 1.96}, "doubts_on_the_cross_section": "In HSE06 the capture releases over three times its relaxation energy, where one vibration gives far too little, and other routes usually take over. An attractive centre often captures much faster through its hydrogen-like states.", "direct_multiphonon_cross_section_at_300_K_cm²": {"HSE06": "under 1e-24", "DD-r²SCAN": "under 1e-24", "HISS": "under 1e-24", "r²SCAN": "under 1e-24"}, "in_HSE06": {"coupling_eV_per_u½Å": 0.049, "coupling_taken_at": "Mg_C–O_C(0)", "Sommerfeld_factor_at_300_K": 16.0}}, "agreement_between_methods": {"the_level_lies": {"in the gap's lower half": "HSE06, DD-r²SCAN, HISS and r²SCAN"}, "the_lower_barrier_on_the_curves_is": {"neither, within 0.05 eV or both too high": "HSE06, DD-r²SCAN, HISS and r²SCAN"}, "the_electron's_capture_is": {"inverted": "HSE06, DD-r²SCAN, HISS and r²SCAN"}, "the_hole's_capture_is": {"inverted": "HSE06, DD-r²SCAN, HISS and r²SCAN"}, "range_of_λ_among_the_hybrids_as_percent_of_its_mean": 23}, "atoms_in_HSE06": {"orbital_that_takes_the_carrier": "By Löwdin's projections at x = 0.5 and one k-point, which can make like atoms differ, it has 44% on C5 (mostly p), 11% on C4 (mostly p) and 11% on C3 (mostly p), and 7% on the half of the atoms that is furthest from the defect.", "bonds_and_near_distances_that_change_most_Å_from_0_to_-1": ["C6–Mg1 2.409 → 2.547", "C5–Mg1 2.018 → 1.893", "C7–Mg1 2.407 → 2.513", "C8–Mg1 2.407 → 2.513", "C10–Mg1 2.591 → 2.563", "C9–Mg1 2.590 → 2.563"], "columns": "atom | place at x = 0, in Å from the defect's middle | move to x = 1, in Å | moments at x = 0 and 1, in μB", "nearest_atoms": ["Mg1 | -0.36 0.70 -0.36 | -0.09 -0.05 -0.09 | 0.09 0.02", "O1 | 0.36 -0.70 0.36 | 0.01 0.03 0.01 | 0.10 0.10", "C1 | 1.22 -1.27 -0.61 | -0.01 0.01 0.00 | 0.01 0.01", "C2 | -0.61 -1.27 1.22 | 0.00 0.01 -0.01 | 0.01 0.01", "C3 | -1.66 1.70 0.46 | 0.03 0.01 0.01 | 0.09 0.01", "C4 | 0.46 1.70 -1.66 | 0.01 0.01 0.03 | 0.09 0.01", "C5 | -1.58 -0.34 -1.58 | 0.00 -0.02 0.00 | 0.36 0.00", "C6 | 1.34 0.86 1.34 | 0.00 0.01 0.00 | 0.51 0.52", "C7 | 1.23 2.49 -0.62 | 0.01 0.01 0.00 | 0.02 0.01", "C8 | -0.62 2.49 1.23 | 0.00 0.01 0.01 | 0.02 0.01", "C9 | 1.23 0.69 -2.41 | -0.01 0.00 0.01 | 0.01 0.00", "C10 | -2.41 0.69 1.23 | 0.01 0.00 -0.01 | 0.01 0.00"]}, "curves_in_HSE06": {"columns": "x | Q in u½Å | the cell's energy in eV above its own minimum, of Mg_C–O_C(0) | of Mg_C–O_C(-1). Brackets mark a point that the curve leaves out, as one charge's electrons are changing their state there or before it, and a dash one that wasn't obtained.", "points": ["-3.81 | -3.11 | 2.651 | –", "-2.94 | -2.40 | 1.448 | –", "-2.00 | -1.63 | 0.619 | (1.537)", "-0.94 | -0.76 | 0.132 | 0.758", "0.00 | 0.00 | 0.000 | 0.221", "0.25 | 0.20 | 0.010 | 0.128", "0.50 | 0.41 | 0.040 | 0.059", "0.75 | 0.61 | 0.093 | 0.015", "1.00 | 0.81 | 0.169 | 0.000", "1.77 | 1.44 | (0.318) | 0.165", "2.43 | 1.98 | – | 0.638", "3.05 | 2.49 | – | 1.435", "3.66 | 2.98 | – | 2.636"]}, "host_crystal": {"primitive_cell_Å": ["0.0000 1.7799 -1.7799", "-1.7799 -1.7799 0.0000", "0.0000 1.7799 1.7799"], "supercell_matrix": [[-3, 0, 3], [-3, 0, -3], [-3, -6, -3]], "nearest_image_Å": 10.7, "means_over_directions_in_r²SCAN": {"optical_permittivity": 5.78, "static_permittivity": 5.78}, "masses_of_one_band_and_valley_in_HSE06": {"electron": {"density_of_states": 0.48, "harmonic_mean": 0.37}, "hole": {"density_of_states": 0.61, "harmonic_mean": 0.33}}}, "notes_on_the_results": {"notes_with_values_in_HSE06_unless_they_name_another_method": ["In the search for starts Mg_C–O_C(0) had another spin within 0.1 eV, so its spin is undecided.", "In r²SCAN the carrier changes its orbital on the defect between the minima. The curves keep to one orbital, so barriers beyond that change are less sure."]}, "run_times": ["HSE06 relaxation and search for lower electronic states in our DFT code, 3 runs (216 atoms): 34 to 57 s each on one H100.", "HSE06 in our DFT code: both charges' relaxations, the points of both curves, and the searches for lower electronic states (216 atoms): 288 s on one H100.", "HSE06 relaxation of the perfect supercell, and band edges in the primitive cell, in our DFT code (216 atoms): 13 s on one H100.", "HSE06 electron–phonon couplings with the band edges in our DFT code (216 atoms): 225 s on one H100.", "DD-r²SCAN in our DFT code: both charges' relaxations, the points of both curves, and the searches for lower electronic states (216 atoms): 449 s on one H100.", "DD-r²SCAN relaxation of the perfect supercell, and band edges in the primitive cell, in our DFT code (216 atoms): 15 s on one H100.", "HISS in our DFT code: both charges' relaxations, the points of both curves, and the searches for lower electronic states (216 atoms): 379 s on one H100.", "HISS relaxation of the perfect supercell, and band edges in the primitive cell, in our DFT code (216 atoms): 24 s on one H100.", "r²SCAN in our DFT code: both charges' relaxations, the points of both curves, and the searches for lower electronic states (216 atoms): 1,956 s on 32 vCPUs (Intel Xeon 6975P-C).", "r²SCAN relaxation of the perfect supercell, and band edges in the primitive cell, in our DFT code (216 atoms): 38 s on 32 vCPUs (Intel Xeon)."]}